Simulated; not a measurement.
{"formula": "BaMgSe2", "space_group": "Cmcm", "property": "lattice thermal conductivity", "of": {"temperature_K": 300}, "method": {"name": "harmonic phonons by finite displacements in r²SCAN+rVV10", "program": "Our DFT code for the forces and phonopy 4.13 for the interpolation, with our own scripts for the force constants and sums", "known_error": "In our tests of r²SCAN, 11 of 136 crystals with a measured structure had an imaginary mode, and in 7 crystals whose lowest mode was at 20i to 73i cm⁻¹, VASP's lay within 9 cm⁻¹ of it."}, "notes": ["The remaining notes are on the crystal's structure and ground state.", "The gap in r²SCAN+rVV10 is typically 20 to 30% too narrow, by our tests."], "caution": "Some of these results are doubtful; see the notes after them.", "structure": {"cell": {"a": 4.306, "b": 14.663, "c": 7.44}, "sites": [["Ba", "4c", 0, 0.3818, 0.25], ["Mg", "4c", 0, 0.1177, 0.25], ["Se", "4a", 0, 0, 0], ["Se", "4c", 0, 0.7117, 0.25]], "relaxed_in": "r²SCAN+rVV10", "starting_structure": "a calculated one, made by putting other elements into a structure from the Materials Project or the Crystallography Open Database and relaxing it with the learned potential PET-OMat"}, "values": {"conductivity_W_per_m_K": null}, "ground_state": {"method": "r²SCAN+rVV10", "program": "our DFT code", "energy_above_hull_meV_per_atom": 28, "magnetic_order": "none"}, "notes_on_the_results": {"notes": ["No conductivity was calculated, since the Boltzmann equation needs every phonon to be real.", "There are imaginary modes at 3 of the 6 wavevectors that were calculated. The lowest calculated mode is 34i cm⁻¹ at Γ. It has 76% of its kinetic energy on Se and 24% on Ba, and moves the atoms mostly along c. Se moves furthest. So the crystal would distort at 0 K, unless zero-point motion prevents it. Heat can make such a structure stable, which harmonic phonons can't show."]}, "run_times": {"this_property": ["Our DFT code, r²SCAN+rVV10 single point, 39 runs: from 9 s (8 atoms, 128 k-points) to 24 s (16 atoms, 64 k-points) on 16 vCPUs (AMD EPYC), summing to 10 min.", "Our DFT code, r²SCAN DFPT permittivity and Born charges with their ground state (8 atoms, 60 k-points, further k-points of its own for the field's response): 19 s on 16 vCPUs (AMD EPYC).", "phonopy, phonon spectrum and thermal properties from given force constants (8 atoms): 2 s on 4 vCPUs (AMD EPYC).", "phonopy, phonon density of states from given force constants (8 atoms): 1 s on 4 vCPUs (AMD EPYC).", "Together these used 2.8 vCPU-hours."]}}